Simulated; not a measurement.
{"formula": "RbRe3Cl10", "space_group": "C2/m", "property": "electric field gradients and quadrupole couplings", "method": {"name": "r²SCAN+rVV10", "program": "dft", "known_error": "In our tests on 74 crystals, 83 quadrupole couplings of various elements lay typically 10% from the measured ones, and within 25% four times in five, though small ones can be far off."}, "notes": ["The gradients are for atoms at rest. Vzz is the tensor's principal value of largest size. A coupling is the size of eQVzz/h, for the isotope's tabulated quadrupole moment Q (Stone, IAEA, INDC(NDS)-0833, 2021). A site's number counts its element's sites in the structure's order. The gradients are calculated with harder PAW data than usual, which can change the gradients at elements other than Re by about a tenth.", "Spin–orbit coupling is left out, which can move the gradients at and beside Re. In our tests it moved some heavy elements' by next to nothing, and Bi's in Bi₂Se₃ by over half."], "caution": "Some of these results are doubtful; see the notes after them.", "values": {"sites": {"Rb": {"Vzz_1e21_V_per_m2": 3.46, "asymmetry": 0.24, "isotope": "87Rb", "quadrupole_coupling_size_MHz": 11.2, "highest_NQR_line_MHz": 5.65}, "Re1": {"Vzz_1e21_V_per_m2": 13.6, "asymmetry": 0.41, "Vzz_axis": "along b (towards a neighbouring Cl)", "isotope": "187Re", "quadrupole_coupling_size_MHz": 638, "highest_NQR_line_MHz": 186}, "Re2": {"Vzz_1e21_V_per_m2": -17.2, "asymmetry": 0.89, "Vzz_axis": "towards a neighbouring Cl", "isotope": "187Re", "quadrupole_coupling_size_MHz": 806, "highest_NQR_line_MHz": 217}, "Cl1": {"Vzz_1e21_V_per_m2": 16.6, "asymmetry": 0.3, "isotope": "35Cl", "quadrupole_coupling_size_MHz": 32.7, "highest_NQR_line_MHz": 16.6}, "Cl2": {"Vzz_1e21_V_per_m2": 15.5, "asymmetry": 0.23, "isotope": "35Cl", "quadrupole_coupling_size_MHz": 30.6, "highest_NQR_line_MHz": 15.5}, "Cl3": {"Vzz_1e21_V_per_m2": -21.6, "asymmetry": 0.53, "isotope": "35Cl", "quadrupole_coupling_size_MHz": 42.7, "highest_NQR_line_MHz": 22.3}, "Cl4": {"Vzz_1e21_V_per_m2": 16.3, "asymmetry": 0.39, "isotope": "35Cl", "quadrupole_coupling_size_MHz": 32.2, "highest_NQR_line_MHz": 16.5}, "Cl5": {"Vzz_1e21_V_per_m2": 16.1, "asymmetry": 0.11, "isotope": "35Cl", "quadrupole_coupling_size_MHz": 31.8, "highest_NQR_line_MHz": 15.9}, "Cl6": {"Vzz_1e21_V_per_m2": 12.5, "asymmetry": 0.91, "isotope": "35Cl", "quadrupole_coupling_size_MHz": 24.8, "highest_NQR_line_MHz": 14.0}, "Cl7": {"Vzz_1e21_V_per_m2": -19.8, "asymmetry": 0.58, "isotope": "35Cl", "quadrupole_coupling_size_MHz": 39.1, "highest_NQR_line_MHz": 20.6}}}, "structure": {"cell": {"a": 13.946, "b": 10.45, "c": 9.67, "beta": 91.14}, "sites": [["Rb", "4g", 0, 0.2175, 0], ["Re", "4i", 0.2348, 0, 0.8217], ["Re", "8j", 0.2005, 0.3853, 0.3737], ["Cl", "4i", 0.0741, 0, 0.7513], ["Cl", "4i", 0.158, 0, 0.0542], ["Cl", "4i", 0.3581, 0, 0.4301], ["Cl", "4i", 0.371, 0, 0.9646], ["Cl", "8j", 0.0475, 0.3445, 0.3003], ["Cl", "8j", 0.1592, 0.1604, 0.4989], ["Cl", "8j", 0.2364, 0.2308, 0.8199]], "relaxed_in": "r²SCAN+rVV10", "starting_structure": "a guess, made by putting other elements into another crystal's structure, and relaxing or resizing it with learned potentials"}, "ground_state": {"method": "r²SCAN+rVV10", "program": "dft", "energy_above_hull_meV_per_atom": 17, "magnetic_order": "none"}, "notes_on_the_results": {"notes": ["By Löwdin's projections, Re1's d orbitals hold 5.50 electrons, and dxy + dx²−y² − (dxz + dyz)/2 − dz² is −0.07, with z along the axis of Vzz; Re2's d orbitals hold 5.55 electrons, and dxy + dx²−y² − (dxz + dyz)/2 − dz² is +0.16, with z along the axis of Vzz. These counts move charge from anions to cations, so they compare only between sites with like neighbours, and to about 0.03 electron. A positive imbalance makes Vzz more positive, but uneven p orbitals, which aren't counted, often outweigh it.", "Where the asymmetry is near 1, Vzz's sign and axis say little.", "The remaining notes are on the crystal's structure and ground state.", "At its size, the gap in r²SCAN+rVV10 is typically 20 to 40% too narrow, by our tests, and can be under half the real one."]}, "run_times": {"this_property": ["r²SCAN+rVV10 single point with electric field gradients (28 atoms, 60 k-points, 800 eV cutoff): 97 s on 16 vCPUs (Intel Xeon).", "r²SCAN+rVV10 single point (28 atoms, 60 k-points): 34 s on 16 vCPUs (Intel Xeon).", "Together these used 35 vCPU-minutes."]}}